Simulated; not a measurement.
{"formula": "La4Y3", "space_group": "I4/mmm", "property": "relaxed structure and formation energy", "method": {"name": "r²SCAN", "program": "dft", "known_error": "On alloys and other crystals with few anions or none in our tests, it missed measured formation enthalpies by 0.05 eV per atom and volumes by 1.5% on average. Its competing phases and elements may have used any of our builds. Put on one zero, their energies agreed within 0.13 meV per atom in nine of ten, but about one magnetic run in fifty ended in another state."}, "notes": ["A learned potential took the relaxation's first steps, and DFT finished it. No distortion of lower symmetry was looked for, except any that an order of spins or orbitals brings, so the crystal may be unstable against one.", "The hull is built from a list of measured and predicted phases of these elements, in the same method. Most of those were relaxed by a learned potential and then loosely by DFT, which in a few left the potential's cell as it was.", "In our tests the cohesive energies of 22 transition metals missed by 0.4 eV per atom on average, and a compound carries its elements' errors in proportion.", "The states at the Fermi level are averaged over about 0.1 eV.", "A label such as La1 counts that element's sites, in the structure's order.", "The formation energy is relative to double hcp La and hcp Y (ferromagnetic in r²SCAN, unlike the real metal; the moments lower that metal by about 40 meV per Y atom).", "r²SCAN can give a metal moments that are too large, or that the real one lacks, and can choose the wrong order."], "structure": {"cell": {"a": 3.762, "c": 35.899}, "sites": [["La", "4e", 0, 0, 0.1465], ["La", "4e", 0, 0, 0.4264], ["Y", "2a", 0, 0, 0], ["Y", "4e", 0, 0, 0.283]], "relaxed_in": "r²SCAN", "before_relaxation": {"source": "a calculated one from the Alexandria database", "space_group": "I4/mmm", "cell": {"a": 3.691, "c": 35.993}, "sites": [["La", "4e", 0, 0, 0.1434], ["La", "4e", 0, 0, 0.4284], ["Y", "2a", 0, 0, 0], ["Y", "4e", 0, 0, 0.2836]]}}, "values": {"formation_energy_eV_per_atom": 0.015, "energy_above_hull_meV_per_atom": 15, "cohesive_energy_eV_per_atom": 4.0, "band_gap_eV": 0.0, "states_at_fermi_level_per_eV_per_atom": 1.04, "unenhanced_sommerfeld_coefficient_mJ_per_K2_per_mol_of_atoms": 2.46, "density_g_per_cm3": 5.38, "volume_Å3_per_atom": 36.28, "magnetic_order": "ferromagnetic", "kind_of_order_is_decided_in_this_method": true, "net_moment_μB_per_formula_unit": 0.66, "dimensions_of_bonding": 3, "is_polar": false, "nearest_neighbours_Å": {"Y–Y": 3.56, "La–Y": 3.67, "La–La": 3.73}, "neighbours": {"La1": "4 Y at 3.67 Å and 8 La (4 at 3.73 and 4 at 3.76 Å) [cuboctahedron]", "La2": "8 La (4 at 3.73 and 4 at 3.76 Å) and 4 Y at 3.75 Å [cuboctahedron]", "Y1": "8 La at 3.75 Å and 4 Y at 3.76 Å [cuboctahedron]", "Y2": "8 Y (4 at 3.56 and 4 at 3.76 Å) and 4 La at 3.67 Å [cuboctahedron]"}, "lowest_mixture_of_other_formulas": [{"formula": "La", "share_of_atoms": 0.571}, {"formula": "Y", "share_of_atoms": 0.429}], "energy_above_that_mixture_meV_per_atom": 15}, "notes_on_the_results": {"notes": ["Another structure of this formula, one from Alexandria in space group Immm, lies 18 meV per atom above the crystal."]}, "run_times": {"relaxation_and_ground_state": ["The learned potential PET-MAD, first guess at the structure, which DFT may not use (7 atoms): 10 s on 4 vCPUs (AMD EPYC).", "r²SCAN single point, 6 runs: from 11 s (7 atoms, 121 k-points, light settings) to 38 s (14 atoms, 36 k-points, spin-polarised) on 4 vCPUs (AMD EPYC), summing to 2.3 min.", "r²SCAN single point, 3 runs (spin-polarised, light settings): from 25 s (14 atoms, 100 k-points) to 76 s (28 atoms, 98 k-points) on 16 vCPUs (AMD EPYC), summing to 2.4 min.", "r²SCAN relaxation, 7 runs (spin-polarised): from 18 s (7 atoms, 169 k-points, 5 steps) to 3.8 min (28 atoms, 98 k-points, 7 steps) on 16 vCPUs (AMD EPYC), summing to 11 min.", "r²SCAN single point (14 atoms, 100 k-points, spin-polarised, light settings): 28 s on 16 vCPUs (AMD EPYC).", "r²SCAN relaxation (14 atoms, 75 k-points, spin-polarised, 10 steps): 21 min on 16 vCPUs (AMD EPYC).", "r²SCAN relaxation (14 atoms, 225 k-points, spin-polarised, 3 steps): 8.8 min on 32 vCPUs (AMD EPYC).", "r²SCAN single point with band energies (7 atoms, 400 k-points, bands at 107 k-points, spin-polarised): 21 s on 16 vCPUs (AMD EPYC).", "Together these used 14 vCPU-hours."]}}